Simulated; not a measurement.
{"fragment": "(CH3)3CN", "formula": "C4H9N", "face": "tetragonal MoSi₂(110)", "about": "Part of a network of reactions for the thermal atomic layer deposition of MoSi2 on itself. The slab was cut from the crystal at rev-vdW-DF2's lattice (a = 3.215, c = 7.867 Å), and is 6.8 Å thick, with its lowest 50% of atoms held and Mo and Si outermost. In rev-vdW-DF2 its surface energy is 8% above that of the lowest face that was tried, (112), at chemical potentials midway between those of the film's equilibria with its two neighbouring solids. In rev-vdW-DF2's tests of this slab with Cl, CO and an adatom, a finer k-mesh than the energies' moved an energy of adsorption by up to 0.005 eV (0.2%), a wider cell (where the site was the same) by 0.007 eV (0.3%), and more held layers by 0.04 eV (2.1%), where the percentages are of those energies' mean size. The film is taken to be this form of the crystal, though it may grow in another, or be amorphous.", "method": "Plane-wave PAW DFT. rev-vdW-DF2 made the structures and vibrations, from starts that learned potentials proposed, and r²SCAN+rVV10, optB88-vdW and RPBE are single points on those structures. optB88-vdW is close kin to rev-vdW-DF2, so their agreement shows little, and RPBE has no dispersion, so it binds large fragments too weakly. A star marks what is adsorbed. Each fragment is alone in its cell on a clean face, where a film that grows is crowded and rough. Energies are electronic, with no zero-point energy unless they say so. The slab is Mo28Si56, with its lowest 42 atoms held, in a cell of 1.25 nm² by 25 Å, with a dipole correction. Its k-mesh is 2×2 shifted for structures and 3×3 for energies, which are extrapolated from a Gaussian smearing of 0.2 eV. Each energy had a search for lower electronic states. rev-vdW-DF2's also tested for a magnet, and the other methods have spin only where it found one. Free molecules and solids were relaxed in rev-vdW-DF2 too, in cells and meshes of their own, and each method has one cutoff for them and the slab. Atoms count as bonded within 1.22 times the sum of their covalent radii plus 0.1 Å, and hollows of different stacking aren't told apart. Wavenumbers are with the slab held still, so by the reduced mass the stretch of a bond to one of its atoms is too low, by up to about half where that atom is much the lighter.", "search": "The learned potential PET-MAD relaxed 112 starts, which were made by docking it at random sites. It then tried 96 changes to the lowest. Another learned potential relaxed 144 more starts. DFT relaxed 3 of the proposed structures.", "known_errors": ["Against 9 binding energies of H, O and small molecules on Ru, Rh and Ir, derived from measurements, the mean absolute error was 0.33 eV (29% of the mean size) in rev-vdW-DF2, 0.49 (43%) in r²SCAN+rVV10, 0.33 (29%) in optB88-vdW and 0.29 (25%) in RPBE. In rev-vdW-DF2, all of them were too strong. RPBE's error is mostly that of NH₃ and two alkanes, which it binds too weakly or not at all. In rev-vdW-DF2, 7 differences between them of over 0.2 eV (0.61 on average) were 25% off, and 100% had the right sign. So rev-vdW-DF2 missed our pass mark (0.2 eV and 25%, with differences under 50% off and 85% right in sign). Trends between faces are barely tested. No measured case had a halogen, a precursor or a large ligand, or was on Mo or a compound.", "A random 75 early fragments were searched again, about three times as hard and from another seed. In rev-vdW-DF2 that found a state over 0.1 eV lower (3% of a mean formation energy) in 6 of them, by at most 0.8 eV. The larger ones among them had had about 50 to 65 starts on PET-MAD, where later ones have 112."], "first_starts_that_became_something_else_on_PET-MAD": {"CH3C(CH3)NCH3*": 25}, "formation_energy_eV": {"reaction": "4 CH4(g) + NH3(g) → (CH3)3CN* + 5 H2(g)", "rev-vdW-DF2": 1.22, "r²SCAN+rVV10": 1.48, "optB88-vdW": 1.13, "RPBE": 3.12, "range": "1.99 eV, 115% of their mean size (0.35 eV without RPBE)", "signs": "agree"}, "in_rev-vdW-DF2": {"bonded": "N to 1 Mo and 2 Si", "bonds_to_the_slab_Å": {"N14–Si(s)": [1.85, 1.85], "N14–Mo(s)": [2.48]}, "own_bonds_Å": {"C1–C5": 1.53, "C5–C6": 1.53, "C5–C10": 1.53, "C5–N14": 1.5}, "bader_charge_e": -1.38, "bader_charges_e": {"C1": 0.01, "C5": 0.33, "C6": 0.01, "C10": 0.01, "N14": -1.72}, "work_function_eV": {"clean": 4.45, "with_it": 3.92}, "d_band_centre_of_the_bonded_atoms_when_clean_eV": -0.11, "largest_move_of_a_slab_atom_Å": 0.13, "wavenumbers_cm-1": "42 62 88 117 217 248 250 297 298 350 380 486 492 629 772 898 905 914 930 1008 1013 1156 1206 1215 1339 1345 1371 1412 1418 1419 1441 1443 1448 2865 2915 2924 2969 2980 2990 3002 3005 3010", "structure_Å": "C1 0.00 0.00 3.18; H2 0.50 0.93 2.86; H3 0.01 -0.04 4.28; H4 0.59 -0.85 2.81; C5 -1.44 -0.06 2.67; C6 -2.24 1.13 3.21; H7 -2.25 1.11 4.31; H8 -1.78 2.09 2.89; H9 -3.28 1.11 2.85; C10 -2.10 -1.37 3.09; H11 -3.16 -1.40 2.80; H12 -2.04 -1.51 4.18; H13 -1.58 -2.23 2.62; N14 -1.43 0.00 1.17; Si(s) -0.11 -0.40 -0.05; Si(s) -2.83 0.12 -0.04; Mo(s) -1.03 2.10 -0.09"}, "run_times": ["a search for a fragment's poses with the learned potential PET-MAD (98 atoms): 861 s on 16 vCPUs (Intel Xeon).", "relaxations with a learned potential, and not DFT (98 atoms): 21 s on one shared H100.", "rev-vdW-DF2 relaxation of a slab, 4 runs (84 to 98 atoms): 23 to 517 s each on 16 vCPUs (AMD EPYC, Intel Xeon).", "rev-vdW-DF2 single point on a slab, with a search for lower electronic states, 3 runs (84 to 98 atoms): 23 to 342 s each on 16 vCPUs (AMD EPYC, Intel Xeon).", "r²SCAN+rVV10 single point on a slab, with a search for lower electronic states, 2 runs (84 to 98 atoms): 89 to 152 s each on 16 vCPUs (AMD EPYC).", "optB88-vdW single point on a slab, with a search for lower electronic states, 2 runs (84 to 98 atoms): 34 to 49 s each on 16 vCPUs (AMD EPYC).", "RPBE single point on a slab, with a search for lower electronic states, 2 runs (84 to 98 atoms): 37 to 39 s each on 16 vCPUs (AMD EPYC).", "rev-vdW-DF2 force constants of an adsorbate by finite differences in the DFT code, 3 runs (98 atoms): 332 to 918 s each on 16 vCPUs (AMD EPYC, Intel Xeon)."]}